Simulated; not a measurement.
{"formula": "AcHCl2", "space_group": "P2_1/m", "property": "orbital make-up of the electronic states", "method": {"name": "r²SCAN, with Löwdin's projections of the states", "program": "our DFT code", "known_error": "In our tests on 61 crystals, our DFT code and VASP agreed within 0.05 eV on a centre and 1 point on a share nine times in ten, but another choice of orbitals often changes a share by 10 to 60% of itself, and typically moves a centre by 0.1 eV, or by 0.3 for an early metal's d and 0.7 for a metal's p."}, "notes": ["Our DFT code projects the states on free atoms' orbitals, made orthogonal by Löwdin's method, and our own script averages over energy, so counts and shares are approximate.", "A shell's centre is the mean energy of the middle 80% of its filled states, over all its element's atoms, and its marks are the means around their 10% and 90% points. Its count includes its share of the bonds, so a formally empty shell has one too.", "Energies are from the valence-band top, and states are counted down to −12 eV, or −17 for Ac 6d and Cl 3p. A shell may have gaps between its marks, so its centre is a mean and needn't be a level. Weight in a distant band can pull a mark far out, and the centre too.", "The shares of the highest filled and the lowest empty state are means over any states that are degenerate with them. Those within 0.3 eV can differ, since a flatter band nearby can outweigh that state.", "The rest of the states lies in shells that aren't named, such as most elements' outer s, or in no orbital, as between the atoms. Most metals' empty p shells aren't projected on, so their neighbours' counts and shares take in part of that weight.", "The d shell of Ac is wide enough to take in part of the neighbours' states, so its weight in the filled states can be too high.", "The f shell of Ac is empty in the free atom, so its count is mixed in from other states, and its weight in the filled states depends much on the projection.", "r²SCAN puts the empty f levels of Ac too low, so their share of the lowest empty states can be too high.", "The values leave out spin–orbit coupling.", "The remaining notes are on the crystal's structure and ground state.", "The gap of a halide in r²SCAN is typically 25 to 35% too narrow, by our tests."], "values": {"filled_shells": {"Ac 6d": {"electrons_per_atom": 1.6, "centre_eV": null, "lower_mark_eV": null, "upper_mark_eV": -0.5}, "Ac 5f": {"electrons_per_atom": 0.4, "centre_eV": -1.59, "lower_mark_eV": -2.9, "upper_mark_eV": -0.4}, "H 1s": {"electrons_per_atom": 1.1, "centre_eV": -0.73, "lower_mark_eV": -2.7, "upper_mark_eV": -0.3}, "Cl 3p": {"electrons_per_atom": 5.4, "centre_eV": -2.13, "lower_mark_eV": -3.1, "upper_mark_eV": -1.1}}, "shares_within_0.3_eV_of_the_valence_band_top_percent": {"H 1s": 40, "Cl 3p": 39, "Ac 6d": 10, "Ac 5f": 4, "the rest": 7}, "shares_within_0.3_eV_of_the_conduction_band_bottom_percent": {"Ac 6d": 80, "Cl 3p": 6, "Ac 5f": 6, "the rest": 7}, "shares_of_the_highest_filled_state_percent": {"Cl 3p": 49, "H 1s": 36, "Ac 6d": 6, "Ac 5f": 2, "the rest": 7}, "shares_of_the_lowest_empty_state_percent": {"Ac 6d": 82, "Cl 3p": 9, "Ac 5f": 4, "the rest": 5}}, "structure": {"cell": {"a": 6.988, "b": 4.288, "c": 6.879, "beta": 109.13}, "sites": [["Ac", "2e", 0.1659, 0.25, 0.3471], ["H", "2e", 0.8725, 0.25, 0.472], ["Cl", "2e", 0.1284, 0.25, 0.8874], ["Cl", "2e", 0.5543, 0.25, 0.7144]], "relaxed_in": "r²SCAN", "starting_structure": "a calculated one from the Alexandria database"}, "ground_state": {"method": "r²SCAN", "program": "our DFT code", "energy_above_hull_meV_per_atom": 21, "magnetic_order": "none"}, "notes_on_the_results": {"notes": ["Part of Ac 6d lies far down, among the s bands, which pull its lower mark down to −14.3 eV, and can pull its centre too, which comes out at −3.36 eV, so neither is given as a value."]}, "run_times": {"this_property": ["Our DFT code, r²SCAN single point with density of states (8 atoms, 96 k-points, 1,053-point k-mesh for the density of states): 27 s on 16 vCPUs (Intel Xeon)."]}}